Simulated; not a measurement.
{"formula": "InGa2Ge2", "space_group": "I4/mmm", "property": "relaxed structure and formation energy", "method": {"name": "r²SCAN", "program": "dft", "known_error": "On alloys and other crystals with few anions or none in our tests, it missed measured formation enthalpies by 0.05 eV per atom and volumes by 1.5% on average. Its competing phases and elements may have used any of our builds. Put on one zero, their energies agreed within 0.13 meV per atom in nine of ten, but about one magnetic run in fifty ended in another state."}, "notes": ["A learned potential took the relaxation's first steps, and DFT finished it. No distortion of lower symmetry was looked for, except any that an order of spins or orbitals brings, so the crystal may be unstable against one.", "The hull is built from a list of measured and predicted phases of these elements, in the same method. Most of those were relaxed by a learned potential and then loosely by DFT, which in a few left the potential's cell as it was.", "The states at the Fermi level are averaged over about 0.1 eV.", "Our list of phases has no other structure of this formula, so none was compared."], "structure": {"cell": {"a": 4.631, "c": 9.96}, "sites": [["In", "2a", 0, 0, 0], ["Ga", "4d", 0, 0.5, 0.25], ["Ge", "4e", 0, 0, 0.3753]], "relaxed_in": "r²SCAN", "before_relaxation": {"source": "a calculated one from the Alexandria database", "space_group": "I4/mmm", "cell": {"a": 4.644, "c": 10.214}, "sites": [["In", "2a", 0, 0, 0], ["Ga", "4d", 0, 0.5, 0.25], ["Ge", "4e", 0, 0, 0.3766]]}}, "values": {"formation_energy_eV_per_atom": 0.141, "energy_above_hull_meV_per_atom": 141, "cohesive_energy_eV_per_atom": 3.03, "band_gap_eV": 0.0, "states_at_fermi_level_per_eV_per_atom": 0.31, "unenhanced_sommerfeld_coefficient_mJ_per_K2_per_mol_of_atoms": 0.74, "density_g_per_cm3": 6.21, "volume_Å3_per_atom": 21.36, "magnetic_order": "none", "dimensions_of_bonding": 3, "is_polar": false, "nearest_neighbours_Å": {"Ge–Ge": 2.49, "Ga–Ge": 2.63, "In–Ga": 3.4}, "neighbours": {"In": "8 Ga at 3.40 Å and 8 Ge at 3.50 Å", "Ga": "4 Ge at 2.63 Å, 4 Ga at 3.27 Å and 4 In at 3.40 Å", "Ge": "1 Ge at 2.49 Å, 4 Ga at 2.63 Å and 4 In at 3.50 Å"}, "lowest_mixture_of_other_formulas": [{"formula": "Ga", "share_of_atoms": 0.4}, {"formula": "Ge", "share_of_atoms": 0.4}, {"formula": "In", "share_of_atoms": 0.2}], "energy_above_that_mixture_meV_per_atom": 141}, "notes_on_the_results": {"notes": ["The formation energy is relative to tetragonal In, α-Ga and diamond Ge.", "No moments survive from a start with parallel spins."]}, "run_times": {"relaxation_and_ground_state": ["The learned potential PET-MAD, first guess at the structure, which DFT may not use (5 atoms): 12 s on 4 vCPUs (AMD EPYC).", "r²SCAN single point, 3 runs (5 atoms): from 5 s (75 k-points, spin-polarised) to 7 s (288 k-points, light settings) on 4 vCPUs, summing to 17 s.", "r²SCAN relaxation, 2 runs (5 atoms): 10 s (400 k-points, 6 steps) and 13 s (864 k-points, 5 steps) on 4 vCPUs.", "r²SCAN single point with band energies (5 atoms, 400 k-points, bands at 199 k-points): 11 s on 4 vCPUs (Intel Xeon).", "Together these used 4.2 vCPU-minutes."]}}